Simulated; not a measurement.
{"formula": "MnS2", "space_group": "P2_1/c", "property": "refractive index and optical absorption", "method": {"name": "r²SCAN by independent particles, moved to HSE06's gap, without excitons, local fields, phonons or spin–orbit coupling", "program": "dft", "known_error": "In our tests on 54 crystals with direct gaps over 1.2 eV, it missed the refractive index measured below the gap by 3% on average, while Abbe numbers were about a quarter too high, and absorption near the edge was often only half the measured."}, "notes": ["The onsets share the error of HSE06's gap. In our tests on eight compounds of Cr, Fe, Co or Ni without moments, HSE06's gap was always wider than the measured one, by 0.5 to 2.3 eV, about as much as it lay above plain r²SCAN's."], "caution": "Some of these results are doubtful; see the notes after them.", "structure": {"cell": {"a": 5.602, "b": 5.53, "c": 5.636, "beta": 111.47}, "sites": [["Mn", "4e", 0.2245, 0.0019, 0.2132], ["S", "4e", 0.1539, 0.133, 0.8286], ["S", "4e", 0.3487, 0.6253, 0.1329]], "relaxed_in": "r²SCAN", "starting_structure": "a calculated one from the Open Quantum Materials Database"}, "values": {"refractive_index_at_long_wavelengths": 4.09, "electronic_permittivity": 16.7, "refractive_index_at_589_nm": 5.04, "refractive_index_at_589_nm_by_polarisation": {"along b": 4.55, "at 51° from c": 4.85, "at 30° from a": 5.69}, "birefringence_at_long_wavelengths": 0.313, "birefringence_at_589_nm": 1.139, "abbe_number": null, "onset_of_direct_absorption_at_1_per_μm_eV": 1.7, "onset_above_band_gap_eV": 0.04, "onset_of_direct_absorption_at_10_per_μm_eV": 1.78, "direct_absorption_at_589_nm_per_μm": 21, "efficiency_of_an_ideal_solar_cell_0.5_μm_thick_by_direct_absorption_percent": 28.4}, "measured": ["Measured on MnS2 (hauerite, pyrite type, Pa-3): electronic permittivity 6.139 (infrared spectrum).", "Measured on MnS2 (hauerite, Pa-3): refractive index 2.69 (at 671 nm).", "Measured on MnS2 (hauerite, Pa-3): refractive index 2.58 (at 910 nm).", "Measured on MnS2 (Pa-3): refractive index 2.634 (at 852 nm)."], "ground_state": {"method": "r²SCAN", "program": "dft", "energy_above_hull_meV_per_atom": 237, "magnetic_order": "none"}, "notes_on_the_results": {"notes": ["Every transition is moved up by 0.75 eV, which makes the least direct gap 1.66 eV, as in HSE06. That is also its band gap.", "The transition across r²SCAN's least direct gap, at Γ, is weak: its Kane energy 2|p|²/m is 0.22 eV, as a mean over polarisations. That is summed over the 2 transitions within about 0.03 eV of the lowest. The first transition at that point whose mean Kane energy is 1 eV or more lies 0.38 eV higher.", "The polarisations' onsets lie close together: their spread, from where one reaches 1 per μm to where all do, is 0.08 eV.", "Up to 9 eV, the mean ε₂, smoothed by 0.1 eV, has a peak of 25 at 3.4 eV.", "Light of 589 nm lies above the direct gap, so the index there is the real part of a complex one, which we haven't tested and which can change fast with the wavelength. The mean index rises by 0.2654 from 656 to 486 nm, for an Abbe number of 15.2, which doesn't count, since the crystal absorbs at or near those wavelengths.", "Sunlight (AM1.5G) offers 23.7 mA/cm² above the band gap of 1.66 eV, of which a film 500 nm thick on a mirror, with no reflection at its front, absorbs 22.6. With only the radiative loss of a perfect absorber with that gap, a film's efficiency would be 28.4%.", "The remaining notes are on the crystal's structure and ground state.", "The crystal lies 237 meV per atom above another structure of this formula, one built by analogy with a form of VS₂, in space group P-3m1.", "Another structure of this formula, one from the Materials Project in space group Pa-3, lies 173 meV per atom below the crystal.", "At its size, the gap in r²SCAN is typically 20 to 40% too narrow, by our tests, and can be under half the real one."]}, "run_times": {"this_property": ["HSE06 single point with band energies (12 atoms, 96 k-points, bands at 7 k-points): 22 s on 16 vCPUs (Intel Xeon).", "r²SCAN single point with independent-particle optics (12 atoms, 192 k-points, 48-point k-mesh for the optics, 110 bands, k·p interpolation between the k-points): 99 s on 4 vCPUs (Intel Xeon).", "r²SCAN single point with independent-particle optics (12 atoms, 192 k-points, 1 k-point for the optics, 36 empty bands): 51 s on 4 vCPUs (Intel Xeon).", "Together these used 16 vCPU-minutes."]}}